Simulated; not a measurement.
{"formula": "Cs2BaPbBr6", "space_group": "P2_1/c", "property": "relaxed structure and formation energy", "method": {"name": "r²SCAN+rVV10", "program": "dft"}, "notes": ["A learned potential took the relaxation's first steps, and DFT finished it. No distortion of lower symmetry was looked for, except any that an order of spins or orbitals brings, so the crystal may be unstable against one.", "The values with spin–orbit coupling rest on a further run, with no atom moved. All the others leave it out. In our tests on four compounds of Pb, formation energies lay 0.12 eV per atom below measured enthalpies on average without the coupling, and 0.03 below with it.", "The hull is built from a list of measured and predicted phases of these elements, in the same method. Most of those were relaxed by a learned potential and then loosely by DFT, which in a few left the potential's cell as it was.", "Without spin–orbit coupling, which lowers free atoms of Tl, Pb, Bi and Po, the cohesive energy is too high.", "A label such as Br1 counts that element's sites, in the structure's order.", "The formation energy is relative to bcc Cs, bcc Ba, fcc Pb and solid Br₂.", "Our list of phases has no other structure of this formula, so none was compared.", "Without spin–orbit coupling, the gap in r²SCAN+rVV10 of a halide of Tl or Pb is typically about 10% too narrow.", "With spin–orbit coupling a gap in r²SCAN+rVV10 is usually too narrow, so it needn't be nearer the real one than the gap without."], "structure": {"cell": {"a": 7.945, "b": 8.725, "c": 14.281, "beta": 123.27}, "sites": [["Cs", "4e", 0.2832, 0.0835, 0.7509], ["Ba", "2a", 0, 0, 0], ["Pb", "2d", 0.5, 0, 0.5], ["Br", "4e", 0.1658, 0.0183, 0.2573], ["Br", "4e", 0.2317, 0.6839, 0.0456], ["Br", "4e", 0.3746, 0.198, 0.0474]], "relaxed_in": "r²SCAN+rVV10", "before_relaxation": {"source": "a calculated one from the Alexandria database", "space_group": "P2_1/c", "cell": {"a": 8.403, "b": 8.766, "c": 14.651, "beta": 124.45}, "sites": [["Cs", "4e", 0.273, 0.0658, 0.7512], ["Ba", "2a", 0, 0, 0], ["Pb", "2d", 0.5, 0, 0.5], ["Br", "4e", 0.1616, 0.0278, 0.2577], ["Br", "4e", 0.257, 0.6977, 0.0493], ["Br", "4e", 0.3574, 0.2103, 0.0506]]}}, "values": {"formation_energy_eV_per_atom": -1.88, "energy_above_hull_meV_per_atom": 47, "cohesive_energy_eV_per_atom": 3.46, "band_gap_eV": 4.19, "gap_is_direct": false, "least_direct_gap_eV": 4.25, "density_g_per_cm3": 4.37, "volume_Å3_per_atom": 41.38, "magnetic_order": "none", "formation_energy_with_spin_orbit_eV_per_atom": -1.85, "band_gap_with_spin_orbit_eV": 3.37, "least_direct_gap_with_spin_orbit_eV": 3.42, "dimensions_of_bonding": 3, "is_polar": false, "nearest_neighbours_Å": {"Pb–Br": 3.0, "Ba–Br": 3.16, "Cs–Br": 3.59}, "neighbours": {"Cs": "8 Br at 3.59 to 4.05 Å [1 more Br at 4.53 Å]", "Ba": "6 Br (2 at 3.16 and 4 at 3.18 Å) [BaBr₆ octahedron, angles 87 to 93°]", "Pb": "6 Br (2 at 3.00, 2 at 3.01 and 2 at 3.02 Å) [PbBr₆ octahedron, angles 87 to 93°]", "Br1": "1 Pb at 3.00 Å, 1 Ba at 3.16 Å and 2 Cs at 3.61 and 3.62 Å", "Br2": "1 Pb at 3.01 Å, 1 Ba at 3.18 Å and 3 Cs (1 at 3.59, 1 at 3.89 and 1 at 4.05 Å)", "Br3": "1 Pb at 3.02 Å, 1 Ba at 3.18 Å and 3 Cs (1 at 3.62, 1 at 3.86 and 1 at 4.01 Å)"}, "lowest_mixture_of_other_formulas": [{"formula": "CsPbBr3", "space_group": "Pnma", "share_of_atoms": 0.417, "formation_energy_eV_per_atom": -1.491, "structure_is_from": "the Materials Project"}, {"formula": "CsBa2Br5", "space_group": "P2_1/c", "share_of_atoms": 0.4, "formation_energy_eV_per_atom": -2.438, "structure_is_from": "the Materials Project"}, {"formula": "Cs4PbBr6", "space_group": "R-3c", "share_of_atoms": 0.183, "formation_energy_eV_per_atom": -1.802, "structure_is_from": "the Materials Project"}], "energy_above_that_mixture_meV_per_atom": 47}, "notes_on_the_results": {"notes": ["Through its 6 Br, Ba shares corners with 6 Pb. Through its 6 Br, Pb shares corners with 6 Ba. That count leaves out Cs.", "No moments survive from a start with parallel spins.", "The band gap is indirect, from the zone-boundary point k = (0, 0.5, 0.5) to the zone-boundary point k = (0.5, 0, 0). The least direct gap lies at the zone-boundary point k = (0.5, 0, 0). Here k is in the reciprocal axes of the conventional cell."], "on_the_method": {"known_error": "On compounds with a large volume per atom in our tests, it missed measured formation enthalpies by 0.06 eV per atom and volumes by 1.7% on average. Its competing phases and elements may have used any of our builds. Put on one zero, their energies agreed within 0.13 meV per atom in nine of ten, but about one magnetic run in fifty ended in another state."}}, "run_times": {"relaxation_and_ground_state": ["The learned potential PET-MAD, first guess at the structure, which DFT may not use (20 atoms): 12 s on 4 vCPUs (Intel Xeon).", "r²SCAN+rVV10 single point (20 atoms, 12 k-points, spin-polarised): 8 s on 16 vCPUs (Intel Xeon).", "r²SCAN+rVV10 single point (20 atoms, 8 k-points): 11 s on 4 vCPUs (AMD EPYC).", "r²SCAN+rVV10 relaxation, 2 runs (20 atoms): 9 s (60 k-points, 2 steps) and 14 s (12 k-points, 6 steps) on 16 vCPUs.", "r²SCAN+rVV10 single point with band energies, 3 runs (20 atoms, 12 k-points): from 13 s (bands at 57 k-points) to 17 s (bands at 20 k-points) on 16 vCPUs, summing to 43 s.", "r²SCAN+rVV10+SOC single point with band energies, 2 runs (20 atoms, 8 k-points): 16 s (bands at 9 k-points) and 27 s (with a search for the band edges over many further k-points) on 16 vCPUs (Intel Xeon).", "Together these used 33 vCPU-minutes."]}}